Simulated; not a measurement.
{"formula": "LaPd2In5", "space_group": "Immm", "property": "optical response and colour of a metal", "method": {"name": "r²SCAN", "program": "dft", "known_error": "In our tests on 21 metals, its reflectance near 633 nm missed the measured one by 4 percentage points in the median, but by 19 to 28 in copper, TiN and AuAl₂, and in an earlier test by 38 in VN."}, "notes": ["The spectrum is that of independent particles, without local fields or spin–orbit coupling. The free electrons' damping isn't calculated, but taken as 0.1 eV. The transitions between bands are smeared by 0.1 eV, and their lifetimes, which would smooth peaks and dips, are left out.", "A reflectance is a flat surface's at normal incidence, and the colour is that of its mirror reflection in daylight. They and ε are means over polarisations. The film is free-standing and has that mean ε, and the sunlight is AM1.5G. The sphere is far smaller than the wavelength, and a value for a range is a mean over photon energy.", "r²SCAN misplaces the f levels of La, so the transitions from or to them are unreliable.", "The lowest plasmon is taken as the first energy at which ε₁ rises through zero with an ε₂ under 2, or under 5 if that zero is sharp. The strongest peak of energy loss can lie far higher. Over 8 eV ε₁ often grazes zero, so the plasmon can be many eV wide, and another zero could have counted. Its energy hasn't been tested against measurement."], "structure": {"cell": {"a": 4.348, "b": 8.016, "c": 10.564}, "sites": [["La", "2a", 0, 0, 0], ["Pd", "4j", 0.5, 0, 0.2485], ["In", "2d", 0.5, 0, 0.5], ["In", "8l", 0, 0.1929, 0.3488]], "relaxed_in": "r²SCAN", "starting_structure": "a calculated one from the Open Quantum Materials Database"}, "values": {"unscreened_plasma_energy_of_free_electrons_eV": 4.61, "least_unscreened_plasma_energy_over_polarisations_eV": 3.97, "polarisation_of_plasmon_and_onset": "along a", "lowest_plasmon_eV": 11.87, "interband_onset_eV": null, "reflectance_percent": {"450 nm": 59, "550 nm": 62, "633 nm": 63, "650 nm": 63}, "permittivity_at_633_nm": {"ε1": -6.7, "ε2": 26}, "interband_ε2": {"0.5 eV": 41, "0.75 eV": 37, "1 eV": 40, "1.25 eV": 33, "1.5 eV": 32, "2 eV": 25, "3 eV": 13, "5 eV": 6.2}, "plasmonic_quality_−ε1/ε2_at_633_nm": 0.26, "colour_CIELAB": {"L*": 83, "a*": -1, "b*": 3, "C*": 3}, "sunlight_absorbed_by_an_opaque_piece_percent": 36, "daylight_through_a_10_nm_film_percent": 19, "width_of_hyperbolic_range_eV": 0.0, "absorption_of_a_small_sphere_in_water_um2_per_um3": {"400 to 700 nm": 15, "700 to 1350 nm": 4.2}, "mean_interband_ε2_from_800_to_2500_nm": 36}, "ground_state": {"method": "r²SCAN", "program": "dft", "energy_above_hull_meV_per_atom": 46, "magnetic_order": "none"}, "notes_on_the_results": {"notes": ["The free electrons' plasma energy is 4.61 eV (5.0 along a, 4.0 along b and 4.8 along c). The plasmon is given for light polarised along a, where the crystal conducts best. That polarisation's ε₁ first rises through zero at 0.81 eV, but with an ε₂ of 39 that is too damped to count as a plasmon. The lowest zero that is sharp, or has little loss, is the plasmon at 11.87 eV.", "For light polarised along a, the ε₂ of the transitions between bands is already over 1 at 0.3 eV, the lowest energy that is looked at, so no onset is given. A clear window, in which it stays under 1 just above the plasmon, is looked for only where the plasmon lies under 5 eV.", "At 633 nm, depending on the polarisation, it reflects 60% along a, 62% along b and 67% along c, a contrast of 7 points.", "The absorption of a small sphere of it in water has no strong, clear peak between 0.5 and 5 eV, but rises to 87 μm² per μm³ by 5 eV. The sphere's plasmon needs ε₁ near −3.5 and a small ε₂.", "From 0.73 eV to 1.79 eV, ε₁ is negative for one polarisation and positive for another. But to count as hyperbolic it has to be larger in size than ε₂ in both, and no such range is 0.05 eV wide. Within that stretch it comes nearest at 0.92 eV, where ε is 3.2 + 48i along a, 10 + 37i along b and −21 + 43i along c."]}, "run_times": {"this_property": ["r²SCAN single point with independent-particle optics (8 atoms, 320 k-points, 80-point k-mesh for the optics, 131 bands, k·p interpolation between the k-points): 95 s on 4 vCPUs (AMD EPYC)."]}}